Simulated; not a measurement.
{"formula": "V12As7", "space_group": "P-6", "property": "electric field gradients and quadrupole couplings", "method": {"name": "r²SCAN", "program": "dft", "known_error": "In our tests on 74 crystals, none a known magnet or with a U, 83 quadrupole couplings lay typically 10% from the measured ones, but small ones can be far off, and in four salts with nearly degenerate d orbitals Fe's Mössbauer splittings were mostly 1.6 to 3 times too large."}, "notes": ["The gradients are for atoms at rest. Vzz is the tensor's principal value of largest size. A coupling is the size of eQVzz/h, for the isotope's tabulated quadrupole moment Q (Stone, IAEA, INDC(NDS)-0833, 2021). A site's number counts its element's sites in the structure's order.", "The gradients are those of the magnetic state, whose order, uneven filling of the orbitals or slight distortion can give a site a gradient or an asymmetry that the structure's symmetry forbids. Where it makes a site's atoms differ, the largest is given. An NQR line leaves out the hyperfine field of that order, which would split it.", "The remaining notes are on the crystal's structure and ground state.", "r²SCAN can give a metal moments that are too large, or that the real one lacks, and can choose the wrong order."], "structure": {"cell": {"a": 9.712, "c": 3.351}, "sites": [["V", "3j", 0.0097, 0.2623, 0], ["V", "3j", 0.1299, 0.6248, 0], ["V", "3k", 0.1949, 0.1947, 0.5], ["V", "3k", 0.5002, 0.1328, 0.5], ["As", "1a", 0, 0, 0], ["As", "3j", 0.4428, 0.2903, 0], ["As", "3k", 0.1717, 0.4613, 0.5]], "relaxed_in": "r²SCAN", "starting_structure": "a guess, made by putting other elements into another crystal's structure, and relaxing or resizing it with learned potentials"}, "values": {"sites": {"V1": {"Vzz_1e21_V_per_m2": -1.75, "asymmetry": 0.61, "isotope": "51V", "quadrupole_coupling_size_MHz": 2.2, "highest_NQR_line_MHz": 0.452}, "V2": {"Vzz_1e21_V_per_m2": -1.4, "asymmetry": 0.12, "isotope": "51V", "quadrupole_coupling_size_MHz": 1.76, "highest_NQR_line_MHz": 0.377}, "V3": {"Vzz_1e21_V_per_m2": -2.22, "asymmetry": 0.03, "isotope": "51V", "quadrupole_coupling_size_MHz": 2.79, "highest_NQR_line_MHz": 0.598}, "V4": {"Vzz_1e21_V_per_m2": -2.73, "asymmetry": 0.17, "isotope": "51V", "quadrupole_coupling_size_MHz": 3.43, "highest_NQR_line_MHz": 0.733}, "As1": {"Vzz_1e21_V_per_m2": 0.62, "asymmetry": 0.0, "Vzz_axis": "along c", "isotope": "75As", "quadrupole_coupling_size_MHz": 4.68, "highest_NQR_line_MHz": 2.34}, "As2": {"Vzz_1e21_V_per_m2": -3.49, "asymmetry": 0.76, "Vzz_axis": "at right angles to c (towards a neighbouring V)", "isotope": "75As", "quadrupole_coupling_size_MHz": 26.3, "highest_NQR_line_MHz": 14.3}, "As3": {"Vzz_1e21_V_per_m2": -5.66, "asymmetry": 0.42, "Vzz_axis": "along c", "isotope": "75As", "quadrupole_coupling_size_MHz": 42.5, "highest_NQR_line_MHz": 21.9}}}, "ground_state": {"method": "r²SCAN", "program": "dft", "energy_above_hull_meV_per_atom": 44, "magnetic_order": "ferrimagnetic"}, "notes_on_the_results": {"notes": ["By Löwdin's projections, As1's p orbital along the axis of Vzz holds 1.29 electrons, and the two across it 1.32 each on average; As2's p orbital along the axis of Vzz holds 1.32 electrons, and the two across it 1.30 each on average; As3's p orbital along the axis of Vzz holds 1.30 electrons, and the two across it 1.28 each on average. These counts move charge from anions to cations, so they compare only between sites with like neighbours, and to about 0.03 electron. In our tests an imbalance of under 0.2 electron followed the gradient poorly.", "At V1, V2, V3 and V4, a coarser mesh of k-points may change the gradient by up to a quarter, or by 0.04 × 10²¹ V/m² where it is small."]}, "run_times": {"this_property": ["r²SCAN single point with electric field gradients, 2 runs (19 atoms, spin-polarised): 1.9 min (375 k-points) and 5.9 min (931 k-points) on 16 vCPUs (Intel Xeon).", "r²SCAN single point (19 atoms, 375 k-points, spin-polarised): 4.9 min on 16 vCPUs (Intel Xeon).", "Together these used 3.4 vCPU-hours."]}}